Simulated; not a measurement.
{"formula": "Er2O2S", "space_group": "P-3m1", "property": "effective masses", "method": {"name": "r²SCAN without spin–orbit coupling or phonons, as the bare bands' conductivity masses, averaged over each edge's carriers at 300 K", "program": "Our DFT code and BoltzTraP2 26.3.1", "known_error": "We have no test with 4f electrons in the core, and in our tests against HSE06 with spin–orbit coupling, r²SCAN's mean masses were 8% off for the electrons of 12 semiconductors and 13% off for the holes of nine, which were mostly too light."}, "notes": ["A carrier's mass is the harmonic mean over directions.", "The distance to the next band is the least at one k-point, among the states within 0.1 eV of the edge.", "Real 4f levels, which are left out, can lie within the gap, and then take the place of a band edge.", "The remaining notes are on the crystal's structure and ground state.", "Er is calculated as trivalent, with its 4f electrons held in the core, so their moment and levels are left out. Its PAW file is pslibrary's, regenerated with an added f projector that was set by agreement with VASP.", "The gap in r²SCAN is usually too narrow, but the 4f levels that are left out, above all Pr's and Tb's, can really lie inside a wide gap, and make the real one narrower still."], "values": {"electron_mass_mₑ": 0.67, "electron_masses_by_direction_mₑ": {"in the ab plane": 0.62, "along c": 0.82}, "electron_density_of_states_mass_mₑ": 1.1, "effective_density_of_conduction_states_at_300_K_per_cm3": 2.7e+19, "conduction_bottom_at": "K", "distance_to_the_next_conduction_band_eV": 2.29, "hole_mass_mₑ": 1.0, "hole_masses_by_direction_mₑ": {"in the ab plane": 0.74, "along c": 5.9}, "hole_density_of_states_mass_mₑ": 2.9, "effective_density_of_valence_states_at_300_K_per_cm3": 1.2e+20, "valence_top_at": "A", "distance_to_the_next_valence_band_eV": 0.0}, "structure": {"cell": {"a": 3.739, "c": 6.522}, "sites": [["Er", "2d", "1/3", "2/3", 0.2836], ["O", "2d", "1/3", "2/3", 0.6289], ["S", "1a", 0, 0, 0]], "relaxed_in": "r²SCAN", "starting_structure": "a calculated one from the Materials Project"}, "ground_state": {"method": "r²SCAN", "program": "our DFT code", "energy_above_hull_meV_per_atom": 0, "magnetic_order_without_4f_moments": "none"}, "notes_on_the_results": {"notes": ["Two bands meet at the valence top."]}, "run_times": {"this_property": ["Our DFT code, r²SCAN single point with band energies, 5 runs (5 atoms, 144 k-points): from 4 s (bands at 320 k-points) to 8 s (bands at 243 k-points) on 4 vCPUs, summing to 30 s.", "BoltzTraP2, band interpolation and Boltzmann transport (5 atoms, 4 bands, 485 irreducible k-points): 9 s on 4 vCPUs (AMD EPYC).", "Together these used 2.6 vCPU-minutes."]}}